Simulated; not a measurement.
{"formula": "YPS", "space_group": "Pnma", "property": "Bader charges", "method": {"name": "r²SCAN, with Bader's analysis of the density", "program": "our DFT code", "known_error": "In our tests on over 100 crystals, our DFT code's and VASP's mean charges of an element differed by 0.01 e in the median, and by about 0.3 e at most, in perchlorates, where our DFT code's match a calculation with all the electrons."}, "notes": ["A Bader charge is not an oxidation state: in a salt it's usually smaller, and in an alloy it also counts how the atoms share the space.", "Our own script averages the atoms' charges, and gives any maximum of the density on a bond between two like atoms of a non-metal or metalloid to those atoms.", "Electrons between the atoms, as in an electride, count as an atom's unless the density has a maximum there.", "The remaining notes are on the crystal's structure and ground state.", "A crystal with this formula and space group has been made, but this one began from another, predicted structure, and needn't have the same arrangement of atoms."], "caution": "The crystal's structure or ground state is in some doubt; see the notes after the results.", "values": {"mean_charges_e": {"Y": 1.92, "P": -0.63, "S": -1.3}, "mean_basin_volumes_Å3": {"Y": 14.0, "P": 20.3, "S": 24.8}}, "structure": {"cell": {"a": 7.022, "b": 3.66, "c": 9.211}, "sites": [["Y", "4c", 0.2072, 0.25, 0.1611], ["P", "4c", 0.0884, 0.25, 0.4624], ["S", "4c", 0.0893, 0.25, 0.845]], "relaxed_in": "r²SCAN", "starting_structure": "a calculated one from the Alexandria database"}, "ground_state": {"method": "r²SCAN", "program": "our DFT code", "energy_above_hull_meV_per_atom": 72, "magnetic_order": "none"}, "notes_on_the_results": {"notes": ["The remaining notes are on the crystal's structure and ground state.", "The crystal lies 72 meV per atom above another structure of this formula, one from the Materials Project in space group Pnma too but with its atoms arranged differently.", "The ground state's bands, in r²SCAN, touch or overlap only slightly, and that functional can close a real gap."]}, "run_times": {"this_property": ["Our DFT code, r²SCAN single point with Bader charges (12 atoms, 360 k-points): 28 s on 4 vCPUs (Intel Xeon)."]}}